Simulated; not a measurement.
{"formula": "Na4Ti5O12", "space_group": "P-3", "property": "spin–orbit splittings at the band edges", "method": {"name": "r²SCAN with spin–orbit coupling", "program": "dft", "known_error": "In our tests on 11 semiconductors with no atom heavier than tellurium, r²SCAN's split-off energies were typically 5% under the measured ones (in Carrier and Wei, arXiv:cond-mat/0403409), while its gaps are usually too narrow, and its spin splittings have had only one test against measurement (Sakano et al., arXiv:1205.3005)."}, "notes": ["The bands, and so the gap, were made self-consistent with spin–orbit coupling, with no atom moved.", "The crystal has an inversion, which with time reversal keeps every level twofold, so no band's spins are split.", "The remaining notes are on the crystal's structure and ground state.", "In a wide-gap oxide of Ti, V, Nb, Ta, Mo or W, the gap in r²SCAN is typically 0 to 15% below the measured edge of absorption, by our tests."], "caution": "The crystal's structure or ground state is in some doubt; see the notes after the results.", "values": {"r²SCAN_gap_without_the_coupling_eV": 3.05, "r²SCAN_gap_with_the_coupling_eV": 3.04, "valence_top_at": "M", "conduction_bottom_at": "A", "valence_spin_splitting_meV": 0, "valence_spin_splitting_coefficient_α_eV_Å": 0, "conduction_spin_splitting_meV": 0, "conduction_spin_splitting_coefficient_α_eV_Å": 0}, "structure": {"cell": {"a": 5.314, "c": 9.537}, "sites": [["Na", "2c", 0, 0, 0.3109], ["Na", "2d", "1/3", "2/3", 0.1012], ["Ti", "1a", 0, 0, 0], ["Ti", "2d", "1/3", "2/3", 0.4716], ["Ti", "2d", "1/3", "2/3", 0.783], ["O", "6g", 0.0157, 0.4288, 0.6223], ["O", "6g", 0.0976, 0.7654, 0.8788]], "relaxed_in": "r²SCAN", "starting_structure": "a calculated one from the Materials Project"}, "ground_state": {"method": "r²SCAN", "program": "dft", "energy_above_hull_meV_per_atom": 0, "magnetic_order": "none"}, "notes_on_the_results": {"notes": ["Without the coupling, the conduction edge at A has three levels within 182 meV. With it, the second pair of levels there lies 19 meV higher than the first, and the third 193 meV higher. The closest fit to one threefold level has a split-off energy of 28 meV. That doesn't count as a value, since unrelated levels can fit so small an energy by chance.", "Without the coupling, the valence edge isn't a threefold level that lies clear of the other bands, so it gets no split-off energy.", "The remaining notes are on the crystal's structure and ground state.", "Learned potentials relaxed some other structures of this formula and put them higher, and DFT didn't calculate them, so one may still be lower."]}, "run_times": {"this_property": ["r²SCAN+SOC single point with band energies (21 atoms, 48 k-points, with a search for the band edges over many further k-points): 25 s on 16 vCPUs (Intel Xeon)."]}}